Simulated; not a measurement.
{"series": "Layers of P*, on the faces of conductors", "what_changes": "the face", "about": "These values are gathered from the members' own records, and the series may have further members that aren't given here. A pair of members is compared in the methods that have both. The methods disagree on it if two put it in opposite orders, each by more than any stated margin, and it's otherwise too close to tell if one is within that margin. Signs are counted likewise. A percentage is null where the mean size is within the margin. Agreement between methods doesn't show that they're right.", "quantities": [{"quantity": "the rise in the mean energy of a copy from a lone one to 5 a nm², with the layer's energy taken as linear between the calculated counts, in eV", "methods_and_checks": ["Plane-wave PAW DFT. rev-vdW-DF2 made the structures and vibrations, from starts that learned potentials proposed, and r²SCAN+rVV10, optB88-vdW and RPBE are single points on those structures. optB88-vdW is close kin to rev-vdW-DF2, so their agreement shows little. RPBE has no dispersion, so it binds large fragments too weakly, to the slab and to each other. A star marks what is adsorbed. Energies are electronic, with no zero-point energy unless they say so. PET-MAD ran with D3 dispersion. Each layer is the lowest that was found with every copy whole and touching the slab, and with no atom of the slab over about 1.8 Å from its site. It has to repeat with the cell, so an order that doesn't fit is missed. Copies may not come within bonding distance, of about 1.25 single bonds, except by metal, Si or B atoms, or as bare P. Nothing here tests a layer against breaking up, or against a compound of the film. Against the 7 densest layers seen in vacuum on Ru and Rh, the mean absolute error was 0.10 of a layer (17% of the mean size) in rev-vdW-DF2, 0.14 (23%) in r²SCAN+rVV10, 0.10 (17%) in optB88-vdW and 0.08 (14%) in RPBE. Ours end where one more molecule binds by under 30 kT, partly at assumed temperatures, and Cl's and Br's were 56% and 31% too dense in rev-vdW-DF2, though slow sticking may limit the measured ones. Against 2 measured falls of binding with coverage on Ru, the mean absolute error was 0.18 eV (41% of the mean size) in rev-vdW-DF2, 0.15 (34%) in r²SCAN+rVV10, 0.18 (40%) in optB88-vdW and 0.07 (16%) in RPBE. So rev-vdW-DF2 met our pass mark (20% in the layers, and 0.2 eV and 50% in the falls). No measured case was of a large ligand, or on Mo or a compound."], "members": [{"member": "Co(0001)", "note": "Its own record lists doubts.", "rev-vdW-DF2": 0.01, "r²SCAN+rVV10": 0.02, "optB88-vdW": 0.02, "RPBE": 0.05}, {"member": "CoAl(110)", "note": "Its own record lists doubts.", "rev-vdW-DF2": 0.1, "r²SCAN+rVV10": 0.12, "optB88-vdW": 0.1, "RPBE": 0.1}, {"member": "CoSi₂(110)", "note": "Its own record lists doubts.", "rev-vdW-DF2": 0.16, "r²SCAN+rVV10": 0.29, "optB88-vdW": 0.16, "RPBE": 0.27}, {"member": "CoSi₂(111)", "rev-vdW-DF2": -0.14, "r²SCAN+rVV10": -0.15, "optB88-vdW": -0.13, "RPBE": -0.12}, {"member": "CsCl-type RuSi(110)", "rev-vdW-DF2": -0.02, "r²SCAN+rVV10": -0.03, "optB88-vdW": 0.02, "RPBE": -0.07}, {"member": "Cu(111)", "rev-vdW-DF2": -0.19, "r²SCAN+rVV10": -0.13, "optB88-vdW": -0.18, "RPBE": -0.22}, {"member": "Ir(111)", "note": "Its own record lists doubts.", "rev-vdW-DF2": 0.17, "r²SCAN+rVV10": 0.2, "optB88-vdW": 0.16, "RPBE": 0.19}, {"member": "IrAl(110)", "rev-vdW-DF2": 0.2, "r²SCAN+rVV10": 0.23, "optB88-vdW": 0.19, "RPBE": 0.22}, {"member": "IrSi(011)", "note": "Its own record lists doubts.", "rev-vdW-DF2": -0.12, "r²SCAN+rVV10": 0.08, "optB88-vdW": -0.21, "RPBE": -0.03}, {"member": "MnP-type RhSi(011)", "rev-vdW-DF2": 0.12, "r²SCAN+rVV10": 0.22, "optB88-vdW": 0.11, "RPBE": 0.18}, {"member": "Mo(110)", "rev-vdW-DF2": 0.2, "r²SCAN+rVV10": 0.23, "optB88-vdW": 0.21, "RPBE": 0.23}, {"member": "Mo₃Si(110)", "rev-vdW-DF2": 0.21, "r²SCAN+rVV10": 0.22, "optB88-vdW": 0.24, "RPBE": 0.26}, {"member": "Mo₅Si₃(110)", "rev-vdW-DF2": 0.17, "r²SCAN+rVV10": 0.17, "optB88-vdW": 0.18, "RPBE": 0.13}, {"member": "Ni(111)", "rev-vdW-DF2": 0.03, "r²SCAN+rVV10": 0.01, "optB88-vdW": 0.03, "RPBE": 0.07}, {"member": "NiAl(100)", "rev-vdW-DF2": 0.5, "r²SCAN+rVV10": 0.53, "optB88-vdW": 0.5, "RPBE": 0.52}, {"member": "NiAl(110)", "rev-vdW-DF2": 0.09, "r²SCAN+rVV10": 0.12, "optB88-vdW": 0.1, "RPBE": 0.08}, {"member": "NiSi(010)", "rev-vdW-DF2": 0.21, "r²SCAN+rVV10": 0.27, "optB88-vdW": 0.21, "RPBE": 0.21}, {"member": "NiSi(111)", "rev-vdW-DF2": 0.24, "r²SCAN+rVV10": 0.26, "optB88-vdW": 0.21, "RPBE": 0.27}, {"member": "Ni₂Al₃(10-11)", "rev-vdW-DF2": 0.4, "r²SCAN+rVV10": 0.46, "optB88-vdW": 0.41, "RPBE": 0.44}, {"member": "Pt(111)", "note": "Its own record lists doubts.", "rev-vdW-DF2": 0.28, "r²SCAN+rVV10": 0.32, "optB88-vdW": 0.3, "RPBE": 0.31}, {"member": "PtSi(011)", "note": "Its own record lists doubts.", "rev-vdW-DF2": -0.31, "r²SCAN+rVV10": -0.4, "optB88-vdW": -0.29, "RPBE": -0.37}, {"member": "Rh(100)", "rev-vdW-DF2": 0.08, "r²SCAN+rVV10": 0.1, "optB88-vdW": 0.08, "RPBE": 0.11}, {"member": "Rh(111)", "note": "Its own record lists doubts.", "rev-vdW-DF2": 0.07, "r²SCAN+rVV10": 0.1, "optB88-vdW": 0.07, "RPBE": 0.09}, {"member": "Rh(211)", "note": "Its own record lists doubts.", "rev-vdW-DF2": 0.31, "r²SCAN+rVV10": 0.36, "optB88-vdW": 0.27, "RPBE": 0.28}, {"member": "RhAl(110)", "note": "Its own record lists doubts.", "rev-vdW-DF2": -0.03, "r²SCAN+rVV10": 0.05, "optB88-vdW": 0.01, "RPBE": -0.03}, {"member": "Ru(0001)", "rev-vdW-DF2": 0.16, "r²SCAN+rVV10": 0.22, "optB88-vdW": 0.16, "RPBE": 0.18}, {"member": "RuAl(100)", "note": "Its own record lists doubts.", "rev-vdW-DF2": 0.39, "r²SCAN+rVV10": 0.41, "optB88-vdW": 0.39, "RPBE": 0.44}, {"member": "RuAl(110)", "rev-vdW-DF2": 0.18, "r²SCAN+rVV10": 0.23, "optB88-vdW": 0.17, "RPBE": 0.19}, {"member": "hexagonal MoSi₂(10-11)", "note": "Its own record lists doubts.", "rev-vdW-DF2": 0.28, "r²SCAN+rVV10": 0.3, "optB88-vdW": 0.25, "RPBE": 0.29}, {"member": "tetragonal MoSi₂(110)", "rev-vdW-DF2": 0.4, "r²SCAN+rVV10": 0.47, "optB88-vdW": 0.4, "RPBE": 0.44}, {"member": "tetragonal MoSi₂(112)", "note": "It includes a rebuilding of the face, and so isn't only the copies' effect on each other.", "rev-vdW-DF2": 0.24, "r²SCAN+rVV10": 0.29, "optB88-vdW": 0.25, "RPBE": 0.26}, {"member": "β-Mo₂N(001)", "rev-vdW-DF2": 0.42, "r²SCAN+rVV10": 0.47, "optB88-vdW": 0.41, "RPBE": 0.45}, {"member": "δ-Ni₂Si(100)", "note": "Its own record lists doubts.", "rev-vdW-DF2": 0.26, "r²SCAN+rVV10": 0.2, "optB88-vdW": 0.29, "RPBE": 0.44}, {"member": "η₂-CuAl(001)", "note": "It includes a rebuilding of the face, and so isn't only the copies' effect on each other.", "rev-vdW-DF2": 0.27, "r²SCAN+rVV10": 0.24, "optB88-vdW": 0.27, "RPBE": 0.27}, {"member": "θ-CuAl₂(001)", "note": "It includes a rebuilding of the face, and so isn't only the copies' effect on each other.", "rev-vdW-DF2": -0.07, "r²SCAN+rVV10": -0.06, "optB88-vdW": -0.08, "RPBE": 0.02}, {"member": "θ-CuAl₂(101)", "note": "It includes a rebuilding of the face, and so isn't only the copies' effect on each other.", "rev-vdW-DF2": -0.08, "r²SCAN+rVV10": -0.16, "optB88-vdW": -0.09, "RPBE": -0.09}], "agreement": {"margin": 0.03, "all methods but RPBE": {"on_each_member's_sign": {"agree": 31, "disagree": 1, "too_close_to_tell": 4}, "on_each_pair's_order": {"agree": 503, "disagree": 17, "too_close_to_tell": 110}}, "all methods": {"on_each_member's_sign": {"agree": 30, "disagree": 1, "too_close_to_tell": 5}, "on_each_pair's_order": {"agree": 483, "disagree": 24, "too_close_to_tell": 123}}, "r²SCAN+rVV10 against rev-vdW-DF2": {"on_each_member's_sign": {"agree": 31, "disagree": 1, "too_close_to_tell": 4}, "on_each_pair's_order": {"agree": 513, "disagree": 13, "too_close_to_tell": 104}, "mean_difference": 0.0297, "mean_absolute_difference_as_percent_of_the_mean_size": 23.5, "mean_absolute_difference_in_changes_between_members_as_percent_of_their_mean_size": 26.8}, "optB88-vdW against rev-vdW-DF2": {"on_each_member's_sign": {"agree": 32, "disagree": 0, "too_close_to_tell": 4}, "on_each_pair's_order": {"agree": 552, "disagree": 0, "too_close_to_tell": 78}, "mean_difference": 0.0, "mean_absolute_difference_as_percent_of_the_mean_size": 7.3, "mean_absolute_difference_in_changes_between_members_as_percent_of_their_mean_size": 11.0}, "RPBE against rev-vdW-DF2": {"on_each_member's_sign": {"agree": 30, "disagree": 0, "too_close_to_tell": 6}, "on_each_pair's_order": {"agree": 526, "disagree": 9, "too_close_to_tell": 95}, "mean_difference": 0.0242, "mean_absolute_difference_as_percent_of_the_mean_size": 18.7, "mean_absolute_difference_in_changes_between_members_as_percent_of_their_mean_size": 22.7}}}]}